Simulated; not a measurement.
{"formula": "Y6Si2AsTe3", "space_group": "C2/m", "property": "orbital make-up of the electronic states", "method": {"name": "r²SCAN+rVV10, with Löwdin's projections of the states", "program": "our DFT code", "known_error": "In our tests on 61 crystals, our DFT code and VASP agreed within 0.05 eV on a centre and 1 point on a share nine times in ten, but another choice of orbitals often changes a share by 10 to 60% of itself, and typically moves a centre by 0.1 eV, or by 0.3 for an early metal's d and 0.7 for a metal's p."}, "notes": ["Our DFT code projects the states on free atoms' orbitals, made orthogonal by Löwdin's method, and our own script averages over energy, so counts and shares are approximate.", "A shell's centre is the mean energy of the middle 80% of its filled states, over all its element's atoms, and its marks are the means around their 10% and 90% points. Its count includes its share of the bonds, so a formally empty shell has one too.", "Energies are from the Fermi level, and states are counted down to −17 eV. A shell may have gaps between its marks, so its centre is a mean and needn't be a level. Weight in a distant band can pull a mark far out, and the centre too.", "Densities of states are of both spins, and are converged to about 5%, except beside narrow peaks and in dips. Those at the Fermi level are averaged over about 0.1 eV, so beside a steep edge they take in its tail.", "The rest of the states lies in shells that aren't named, such as most elements' outer s, or in no orbital, as between the atoms. Most metals' empty p shells aren't projected on, so their neighbours' counts and shares take in part of that weight.", "The d shell of Y is wide enough to take in part of the neighbours' states, so its weight in the filled states and at the Fermi level can be too high.", "These states are calculated without spin–orbit coupling, which would split Te 5p."], "structure": {"cell": {"a": 18.622, "b": 4.207, "c": 8.562, "beta": 104.62}, "sites": [["Y", "4i", 0.1617, 0, 0.1035], ["Y", "4i", 0.1737, 0, 0.5662], ["Y", "4i", 0.4909, 0, 0.7637], ["Si", "4i", 0.3336, 0, 0.6676], ["As", "2a", 0, 0, 0], ["Te", "2c", 0, 0, 0.5], ["Te", "4i", 0.335, 0, 0.1661]], "relaxed_in": "r²SCAN+rVV10", "starting_structure": "a calculated one from the Alexandria database"}, "values": {"filled_shells": {"Y 4d": {"electrons_per_atom": 2.0, "centre_eV": null, "lower_mark_eV": null, "upper_mark_eV": -0.9}, "Si 3p": {"electrons_per_atom": 3.3, "centre_eV": -1.73, "lower_mark_eV": -3.2, "upper_mark_eV": -1.1}, "As 4s": {"electrons_per_atom": 1.5, "centre_eV": -11.13, "lower_mark_eV": -11.2, "upper_mark_eV": -10.8}, "As 4p": {"electrons_per_atom": 4.0, "centre_eV": -3.03, "lower_mark_eV": -4.4, "upper_mark_eV": -2.1}, "Te 5s": {"electrons_per_atom": 1.6, "centre_eV": -12.18, "lower_mark_eV": -12.5, "upper_mark_eV": -11.6}, "Te 5p": {"electrons_per_atom": 4.6, "centre_eV": -3.81, "lower_mark_eV": -5.0, "upper_mark_eV": -2.4}}, "states_at_the_fermi_level_per_eV_per_atom": 0.2, "mean_states_per_eV_per_atom_in_ranges_from_the_fermi_level": {"−1.5 to 0 eV": 0.35, "−0.3 to 0 eV": 0.17, "0 to 0.3 eV": 0.29, "0 to 1.5 eV": 0.41}, "shares_at_the_fermi_level_percent": {"Y 4d": 81, "Si 3p": 6, "Te 5p": 6, "As 4p": 2, "the rest": 5}, "states_at_the_fermi_level_per_eV_per_atom_of_its_element": {"Y 4d": 0.32, "Si 3p": 0.077, "As 4s": 0.001, "As 4p": 0.042, "Te 5s": 0.001, "Te 5p": 0.048}}, "ground_state": {"method": "r²SCAN+rVV10", "program": "our DFT code", "energy_above_hull_meV_per_atom": 0, "magnetic_order": "none"}, "notes_on_the_results": {"notes": ["Part of Y 4d lies far down, among the s bands, which pull its lower mark down to −8.0 eV, and can pull its centre too, which comes out at −2.94 eV, so neither is given as a value.", "Within 1.5 eV of the Fermi level the density of states, per eV and atom and averaged over about 0.1 eV, is highest (1.05) at the lower end of that range. Within 1.5 eV of the Fermi level it is lowest (0.090) at −0.55 eV."]}, "run_times": {"this_property": ["Our DFT code, r²SCAN+rVV10 single point with density of states (12 atoms, 405 k-points, 2,048-point k-mesh for the density of states): 1.9 min on 16 vCPUs (AMD EPYC)."]}}